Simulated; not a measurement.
{"formula": "HfZrZnAl", "space_group": "I-4m2", "property": "orbital make-up of the electronic states", "method": {"name": "r²SCAN, with Löwdin's projections of the states", "program": "our DFT code", "known_error": "In our tests on 61 crystals, our DFT code and VASP agreed within 0.05 eV on a centre and 1 point on a share nine times in ten, but another choice of orbitals often changes a share by 10 to 60% of itself, and typically moves a centre by 0.1 eV, or by 0.3 for an early metal's d and 0.7 for a metal's p."}, "notes": ["Our DFT code projects the states on free atoms' orbitals, made orthogonal by Löwdin's method, and our own script averages over energy, so counts and shares are approximate.", "A shell's centre is the mean energy of the middle 80% of its filled states, over all its element's atoms, and its marks are the means around their 10% and 90% points. Its count includes its share of the bonds, so a formally empty shell has one too.", "In our tests against measurement (in arXiv:1505.05245 and arXiv:2007.11150), r²SCAN put the d states of Zn and Cd 1.6 to 3.2 eV too high.", "Energies are from the Fermi level, and states are counted down to −17 eV. A shell may have gaps between its marks, so its centre is a mean and needn't be a level. Weight in a distant band can pull a mark far out, and the centre too.", "Densities of states are of both spins, and are converged to about 5%, except beside narrow peaks and in dips. Those at the Fermi level are averaged over about 0.1 eV, so beside a steep edge they take in its tail.", "The rest of the states lies in shells that aren't named, such as most elements' outer s, or in no orbital, as between the atoms. Most metals' empty p shells aren't projected on, so their neighbours' counts and shares take in part of that weight.", "These states are calculated without spin–orbit coupling, which would split Hf 5d."], "structure": {"cell": {"a": 4.301, "c": 7.991}, "sites": [["Hf", "2a", 0, 0, 0], ["Zr", "2b", 0, 0, 0.5], ["Zn", "2c", 0, 0.5, 0.25], ["Al", "2d", 0, 0.5, 0.75]], "relaxed_in": "r²SCAN", "starting_structure": "a calculated one from the Alexandria database"}, "values": {"filled_shells": {"Hf 5d": {"electrons_per_atom": 3.3, "centre_eV": -1.88, "lower_mark_eV": -5.1, "upper_mark_eV": -0.3}, "Zr 4d": {"electrons_per_atom": 3.4, "centre_eV": -1.79, "lower_mark_eV": -4.8, "upper_mark_eV": -0.3}, "Zn 3d": {"electrons_per_atom": 9.9, "centre_eV": -7.29, "lower_mark_eV": -7.4, "upper_mark_eV": -7.2}, "Al 3p": {"electrons_per_atom": 2.6, "centre_eV": -2.63, "lower_mark_eV": -5.9, "upper_mark_eV": -0.8}}, "states_at_the_fermi_level_per_eV_per_atom": 0.72, "mean_states_per_eV_per_atom_in_ranges_from_the_fermi_level": {"−1.5 to 0 eV": 0.74, "−0.3 to 0 eV": 0.67, "0 to 0.3 eV": 0.67, "0 to 1.5 eV": 0.52}, "shares_at_the_fermi_level_percent": {"Zr 4d": 44, "Hf 5d": 37, "Al 3p": 9, "Zn 3d": 1, "the rest": 9}, "states_at_the_fermi_level_per_eV_per_atom_of_its_element": {"Hf 5d": 1.06, "Zr 4d": 1.26, "Zn 3d": 0.016, "Al 3p": 0.26}}, "ground_state": {"method": "r²SCAN", "program": "our DFT code", "energy_above_hull_meV_per_atom": 91, "magnetic_order": "none"}, "notes_on_the_results": {"notes": ["Within 1.5 eV of the Fermi level the density of states, per eV and atom and averaged over about 0.1 eV, is highest (1.02) at −1.05 eV. It stays above half of that from −1.83 to +0.53 eV, which reaches beyond those 1.5 eV. Within 1.5 eV of the Fermi level it is lowest (0.41) at +1.10 eV."]}, "run_times": {"this_property": ["Our DFT code, r²SCAN single point with density of states (4 atoms, 9×9×9 k-mesh, 17×17×17 k-mesh for the density of states): 38 s on 4 vCPUs (Intel Xeon)."]}}